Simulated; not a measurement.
{"formula": "BiMg2VO6", "space_group": "Cmcm", "property": "lattice thermal conductivity", "of": {"temperature_K": 300}, "method": {"name": "harmonic phonons by finite displacements in r²SCAN", "program": "Our DFT code for the forces and phonopy 4.13 for the interpolation, with our own scripts for the force constants and sums", "known_error": "In our tests of r²SCAN, 11 of 136 crystals with a measured structure had an imaginary mode, and in 7 crystals whose lowest mode was at 20i to 73i cm⁻¹, VASP's lay within 9 cm⁻¹ of it."}, "notes": ["Wavevectors q are in the reciprocal axes of the conventional cell. After ≡ comes the shortest equivalent one.", "The vibrations are calculated without spin–orbit coupling, which can shift them with such heavy atoms.", "The remaining notes are on the crystal's structure and ground state.", "With spin–orbit coupling a gap in r²SCAN is usually too narrow, so it needn't be nearer the real one than the gap without."], "values": {"conductivity_W_per_m_K": null}, "structure": {"cell": {"a": 7.909, "b": 12.312, "c": 5.448}, "sites": [["Bi", "4c", 0, 0.0921, 0.25], ["Mg", "8g", 0.1918, 0.4114, 0.25], ["V", "4c", 0, 0.6981, 0.25], ["O", "8e", 0.1693, 0, 0], ["O", "8f", 0, 0.3838, 0.0084], ["O", "8g", 0.1744, 0.7761, 0.25]], "relaxed_in": "r²SCAN", "starting_structure": "a calculated one from the Materials Project"}, "ground_state": {"method": "r²SCAN", "program": "our DFT code", "energy_above_hull_meV_per_atom": 6, "magnetic_order": "none"}, "notes_on_the_results": {"notes": ["No conductivity was calculated, since the Boltzmann equation needs every phonon to be real.", "There are imaginary modes at 2 of the 6 wavevectors that were calculated. The lowest calculated mode is 42i cm⁻¹ at the zone-boundary point q = (1, 0, 0) ≡ (0, 1, 0). It has 62% of its kinetic energy on O, 20% on Bi and 15% on V. O moves furthest. So the crystal would distort at 0 K, unless zero-point motion prevents it. Heat can make such a structure stable, which harmonic phonons can't show.", "The remaining notes are on the crystal's structure and ground state.", "Without spin–orbit coupling, a wide gap in r²SCAN of an oxide of Bi is typically within about 10% of the measured edge of absorption."]}, "run_times": {"this_property": ["Our DFT code, r²SCAN single point (20 atoms, 64 k-points): 19 s on 4 vCPUs (AMD EPYC).", "Our DFT code, r²SCAN single point, 81 runs: from 8 s (20 atoms, 64 k-points) to 41 s (40 atoms, 32 k-points) on 16 vCPUs (AMD EPYC), summing to 32 min.", "Our DFT code, r²SCAN DFPT permittivity and Born charges with their ground state (20 atoms, 48 k-points, further k-points of its own for the field's response): 13 s on 16 vCPUs (AMD EPYC).", "phonopy, phonon spectrum and thermal properties from given force constants (20 atoms): 9 s on 4 vCPUs (Intel Xeon).", "phonopy, phonon density of states from given force constants (20 atoms): 3 s on 4 vCPUs (Intel Xeon).", "Together these used 8.7 vCPU-hours."]}}